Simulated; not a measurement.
{"formula": "Zr3Ni4Si2", "space_group": "P-62m", "property": "relaxed structure and formation energy", "method": {"name": "r²SCAN", "program": "dft", "known_error": "On alloys and other crystals with few anions or none in our tests, it missed measured formation enthalpies by 0.05 eV per atom and volumes by 1.5% on average. Its competing phases and elements may have used any of our builds. Put on one zero, their energies agreed within 0.13 meV per atom in nine of ten, but about one magnetic run in fifty ended in another state."}, "notes": ["A learned potential took the relaxation's first steps, and DFT finished it. No distortion of lower symmetry was looked for, except any that an order of spins or orbitals brings, so the crystal may be unstable against one.", "The hull is built from a list of measured and predicted phases of these elements, in the same method. Most of those were relaxed by a learned potential and then loosely by DFT, which in a few left the potential's cell as it was.", "In our tests the cohesive energies of 22 transition metals missed by 0.4 eV per atom on average, and a compound carries its elements' errors in proportion.", "The states at the Fermi level are averaged over about 0.1 eV.", "A label such as Ni1 counts that element's sites, in the structure's order.", "The formation energy is relative to ω-Zr (lower in r²SCAN than its usual form), ferromagnetic fcc Ni and diamond Si.", "Our list of phases has no other structure of this formula, so none was compared."], "caution": "Some of these results are doubtful; see the notes after them.", "structure": {"cell": {"a": 6.321, "c": 3.83}, "sites": [["Zr", "3f", 0.3928, 0, 0], ["Ni", "1a", 0, 0, 0], ["Ni", "3g", 0.7558, 0, 0.5], ["Si", "2d", "1/3", "2/3", 0.5]], "relaxed_in": "r²SCAN", "before_relaxation": {"source": "a calculated one from the Alexandria database", "space_group": "P-62m", "cell": {"a": 6.396, "c": 3.82}, "sites": [["Zr", "3f", 0.3944, 0, 0], ["Ni", "1a", 0, 0, 0], ["Ni", "3g", 0.7528, 0, 0.5], ["Si", "2d", "1/3", "2/3", 0.5]]}}, "values": {"formation_energy_eV_per_atom": -0.7, "energy_above_hull_meV_per_atom": 72, "cohesive_energy_eV_per_atom": 5.7, "band_gap_eV": 0.0, "states_at_fermi_level_per_eV_per_atom": 0.89, "unenhanced_sommerfeld_coefficient_mJ_per_K2_per_mol_of_atoms": 2.1, "density_g_per_cm3": 7.07, "volume_Å3_per_atom": 14.73, "magnetic_order": "none", "list_of_orders": [{"order": "parallel spins", "energy_meV_per_magnetic_atom": -0.6}, {"order": "no moments", "energy_meV_per_magnetic_atom": 0}], "dimensions_of_bonding": 3, "is_polar": false, "nearest_neighbours_Å": {"Ni–Si": 2.44, "Ni–Ni": 2.46, "Zr–Ni": 2.48}, "neighbours": {"Zr": "7 Ni (1 at 2.48, 4 at 2.90 and 2 at 2.99 Å), 4 Si at 2.73 Å and 4 Zr at 3.37 Å", "Ni1": "6 Ni at 2.46 Å and 3 Zr at 2.48 Å", "Ni2": "2 Si at 2.44 Å, 4 Ni (2 at 2.46 and 2 at 2.67 Å) and 6 Zr (4 at 2.90 and 2 at 2.99 Å) [distorted cuboctahedron]", "Si": "3 Ni at 2.44 Å and 6 Zr at 2.73 Å"}, "shortest_distances_of_other_pairs_Å": {"Si–Si": 3.65}, "lowest_mixture_of_other_formulas": [{"formula": "ZrNiSi", "space_group": "Pnma", "share_of_atoms": 0.667, "formation_energy_eV_per_atom": -0.936, "structure_is_from": "the Materials Project"}, {"formula": "ZrNi3", "space_group": "P6_3/mmc", "share_of_atoms": 0.222, "formation_energy_eV_per_atom": -0.441, "structure_is_from": "the Materials Project"}, {"formula": "ZrNi", "space_group": "Cmcm", "share_of_atoms": 0.111, "formation_energy_eV_per_atom": -0.456, "structure_is_from": "the Materials Project"}], "energy_above_that_mixture_meV_per_atom": 72}, "notes_on_the_results": {"notes": ["This is the lowest state found from eight collinear starts. The list's distances and energies, per Ni, are from rougher runs with fewer k-points, on the structure relaxed from parallel spins. With the two compared states relaxed and with the full k-points, the lowest of them loses its moments."]}, "run_times": {"relaxation_and_ground_state": ["The learned potential PET-OMat, first guess at the structure, which DFT may not use (9 atoms): 8 s on 4 vCPUs (AMD EPYC).", "r²SCAN single point, 18 runs (9 atoms): from 9 s (324 k-points, light settings) to 64 s (832 k-points, spin-polarised) on 4 vCPUs, summing to 7.3 min.", "r²SCAN single point, 4 runs (18 atoms, spin-polarised, light settings): from 15 s (162 k-points) to 27 s (180 k-points) on 16 vCPUs, summing to 82 s.", "r²SCAN relaxation, 2 runs (9 atoms, 360 k-points, spin-polarised, 8 steps): 28 to 31 s each on 16 vCPUs (AMD EPYC).", "r²SCAN single point with band energies (9 atoms, 490 k-points, bands at 168 k-points): 11 s on 16 vCPUs (AMD EPYC).", "Together these used 70 vCPU-minutes."]}}